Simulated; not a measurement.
{"formula": "BaInGaF6", "space_group": "P3m1", "property": "piezoelectric response", "method": {"name": "r²SCAN, from the Berry phases and stresses of strained cells, the Born charges and the vibrations at Γ, at 0 K", "program": "dft", "known_error": "In our tests of r²SCAN on three crystals like wurtzite, d₃₃ was 2 to 20% from the measured one, and a soft crystal's coefficients, or those whose electrons' and atoms' parts largely cancel, can be much further off."}, "notes": ["The coefficients are the independent ones of one domain, in Voigt's notation, with x along a and y in the plane of a and b. e is for a held strain, and d for a free crystal. Both change sign in the inverted crystal.", "The remaining notes are on the crystal's structure and ground state.", "The gap of a halide in r²SCAN is typically 25 to 35% too narrow, by our tests."], "caution": "Some of these results are doubtful; see the notes after them.", "values": {"largest_longitudinal_e_C_per_m2": 1.55, "largest_longitudinal_d_pC_per_N": 27.6, "largest_shear_d_pC_per_N": 46.5, "size_of_hydrostatic_d_pC_per_N": 29.1, "largest_longitudinal_g_mV_m_per_N": 128, "largest_thickness_coupling_k2_percent": 20.4, "largest_shear_thickness_coupling_k2_percent": 13.2, "largest_clamped_film_e31f_C_per_m2": 1.52, "largest_harvesting_figure_GPa": 9.0, "e_C_per_m2": {"e15": -0.05, "e22": -0.95, "e31": 0.91, "e33": 1.55}, "d_pC_per_N": {"d15": 1.2, "d22": -23.2, "d31": 0.8, "d33": 27.6}, "elastic_constants_GPa": {"C11": 87.7, "C12": 46.8, "C13": 29.2, "C33": 54.5, "C44": 19.6, "C14": -1.5}}, "structure": {"cell": {"a": 5.736, "c": 4.709}, "sites": [["Ba", "1a", 0, 0, 0], ["In", "1b", "1/3", "2/3", 0.4682], ["Ga", "1c", "2/3", "1/3", 0.6732], ["F", "3d", 0.5093, 0.4907, 0.9032], ["F", "3d", 0.8302, 0.1698, 0.4653]], "relaxed_in": "r²SCAN", "starting_structure": "a calculated one from the Alexandria database"}, "ground_state": {"method": "r²SCAN", "program": "dft", "energy_above_hull_meV_per_atom": 43, "magnetic_order": "none"}, "notes_on_the_results": {"notes": ["The longitudinal e is largest in size along c, at +1.55 C/m². Of that, −0.18 comes from the electrons with the atoms held, and +1.73 from the atoms' shifts, to which the vibration at 59 cm⁻¹ (64% In, 19% F and 17% Ga, by kinetic energy) gives +0.96.", "A plate's most nearly longitudinal thickness vibration has a coupling k² of up to 20.4%, with the plate's normal along c. Along it, the static permittivity with the cell held is 19.4, and the stiffness against stretching is 55 GPa. A shear thickness vibration's k² is up to 13.2%, with the normal along a. Its motion is along (x, y, z) = (0.00, 0.95, −0.32), with an e of 0.91 C/m² in size and a stiffness at zero field of 21.3 GPa. The static permittivity along that normal is 29.0.", "In a film that its substrate holds in the plane, the transverse coefficient e₃₁,f, which is the charge on its faces for a stretch in the plane, is up to 1.52 C/m² in size, with the film's normal along (x, y, z) = (0.00, 0.96, 0.26). With that normal, e₃₁,f is +1.52 C/m² for a stretch along (x, y, z) = (1.00, 0.00, 0.00), against +0.59 for one across that. Of the +1.52, +0.07 comes from the electrons with the atoms held, and +1.45 from the atoms' shifts, to which the vibration at 69 cm⁻¹ (52% In and 43% F, by kinetic energy) gives +1.01. The harvesting figure e₃₁,f²/ε is up to 9.0 GPa, with the normal along (x, y, z) = (0.00, 0.95, 0.32), where e₃₁,f is 1.51 C/m² in size and the film's relative permittivity is 28.8.", "In size, the largest longitudinal d is 27.6 pC/N, along c. The largest voltage coefficient g of a plate with electrodes on its faces, which is d over the free crystal's permittivity, both along its normal, is 128 mV m/N, along c. The largest shear coefficient of any cut is 46.5 pC/N in size, with the field along a, and the shear in a plane that contains the field. The hydrostatic coefficient, which is the polarisation that an equal pressure on all sides gives, is 29.1 pC/N in size. For a field along the polar axis, in whichever sense gives the larger result, the least of the three principal strain coefficients is 0.8 pC/N. That is no further from zero than its error of 0.8 pC/N, so its sign isn't settled."]}, "run_times": {"this_property": ["r²SCAN DFPT Γ-point phonons, permittivity and Born charges with their ground state (9 atoms, 80 k-points, further k-points of its own for the field's response): 34 s on 16 vCPUs (Intel Xeon).", "r²SCAN single point with Berry-phase polarisation, 5 runs (9 atoms, 150 k-points): 9 to 36 s each on 4 vCPUs (Intel Xeon), summing to 96 s.", "Together these used 15 vCPU-minutes."]}}